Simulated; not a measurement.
{"series": "Splitting the dimer of MCl2(SH), in the gas", "what_changes": "the central atom, M", "about": "These values are gathered from the members' own records, and the series may have further members that aren't given here. A pair of members is compared in the methods that have both. The methods disagree on it if two put it in opposite orders, each by more than any stated margin, and it's otherwise too close to tell if one is within that margin. Signs are counted likewise. A percentage is null where the mean size is within the margin. Agreement between methods doesn't show that they're right.", "quantities": [{"quantity": "the reaction's enthalpy at 298 K, in kJ/mol", "methods_and_checks": ["Single points, in Gaussian bases, on PBE0-D3(BJ) structures, with shared vibrational and spin–orbit terms. CCSD(T) is in a triple-zeta basis, with MP2's correction to quadruple zeta. A member may never have been made. The check that follows covers only the members that are marked as within it. On 20 measured enthalpies of splitting dimers (halides of Li, Na, K, Al, Ga, In, Sn and Fe, and Al2Me6), ωB97M-V is off by a mean of 5 kJ/mol (3.1%), and passes the marks that were set beforehand."], "members": [{"member": "BCl2(SH)", "note": "The dimer is bridged by 2 SH.", "ωB97M-V": -1.0, "PBE0-D3(BJ)": 14.8, "r²SCAN-D4": -3.2, "ωB97M(2)": -2.9, "CCSD(T)": -2.6}, {"member": "AlCl2(SH)", "note": "The dimer is bridged by 2 SH.", "ωB97M-V": 167.1, "PBE0-D3(BJ)": 180.8, "r²SCAN-D4": 170.9, "ωB97M(2)": 165.8, "CCSD(T)": 163.8}, {"member": "GaCl2(SH)", "note": "The dimer is bridged by 2 SH.", "ωB97M-V": 119.9, "PBE0-D3(BJ)": 130.3, "r²SCAN-D4": 125.4, "ωB97M(2)": 122.9, "CCSD(T)": 121.5}, {"member": "InCl2(SH)", "note": "The dimer is bridged by 2 SH.", "ωB97M-V": 140.0, "PBE0-D3(BJ)": 144.1, "r²SCAN-D4": 142.8, "ωB97M(2)": 143.9, "CCSD(T)": 139.9}], "agreement": {"margin": 4.0, "all methods": {"on_each_member's_sign": {"agree": 3, "disagree": 0, "too_close_to_tell": 1}, "on_each_pair's_order": {"agree": 6, "disagree": 0}}, "PBE0-D3(BJ) against ωB97M-V": {"on_each_member's_sign": {"agree": 3, "disagree": 0, "too_close_to_tell": 1}, "on_each_pair's_order": {"agree": 6, "disagree": 0}, "mean_difference": 11.0, "mean_absolute_difference_as_percent_of_the_mean_size": 10.3, "mean_absolute_difference_in_changes_between_members_as_percent_of_their_mean_size": 7.3}, "r²SCAN-D4 against ωB97M-V": {"on_each_member's_sign": {"agree": 3, "disagree": 0, "too_close_to_tell": 1}, "on_each_pair's_order": {"agree": 6, "disagree": 0}, "mean_difference": 2.48, "mean_absolute_difference_as_percent_of_the_mean_size": 3.3, "mean_absolute_difference_in_changes_between_members_as_percent_of_their_mean_size": 4.6}, "ωB97M(2) against ωB97M-V": {"on_each_member's_sign": {"agree": 3, "disagree": 0, "too_close_to_tell": 1}, "on_each_pair's_order": {"agree": 6, "disagree": 0}, "mean_difference": 0.925, "mean_absolute_difference_as_percent_of_the_mean_size": 2.4, "mean_absolute_difference_in_changes_between_members_as_percent_of_their_mean_size": 4.1}, "CCSD(T) against ωB97M-V": {"on_each_member's_sign": {"agree": 3, "disagree": 0, "too_close_to_tell": 1}, "on_each_pair's_order": {"agree": 6, "disagree": 0}, "mean_difference": -0.85, "mean_absolute_difference_as_percent_of_the_mean_size": 1.5, "mean_absolute_difference_in_changes_between_members_as_percent_of_their_mean_size": 3.1}}}]}